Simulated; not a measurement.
{"formula": "Na3Fe2S4", "space_group": "Pnma", "property": "Raman spectrum", "method": {"name": "harmonic modes at Γ, from force constants by displacements in r²SCAN", "program": "The DFT code, with our own scripts for the modes and their symmetries", "known_error": "In our tests on 11 magnets with a gap, ten of them with a U, half of 62 measured Raman lines were met within 1.2%, and nine in ten within 3.8%."}, "notes": ["Only a few kinds of bond are examined in naming a mode's motion, so it may also stretch others.", "At third order the DFT code takes a magnet only in a GGA without a U, whose gap is usually far too narrow, and the response may then be several times too large.", "Scattering by magnons is left out.", "The remaining notes are on the crystal's structure and ground state.", "A real form can lie above another if it is made at high pressure or temperature. DFT can also misrank two forms, as r²SCAN puts rutile above anatase, and hcp Co above bcc.", "r²SCAN can choose the wrong magnetic order, or give one to a crystal that really has none."], "caution": "Some of these results are doubtful; see the notes after them.", "values": {"lines_allowed_by_symmetry": 54, "strongest_line_cm-1": null, "strongest_line_percent_of_area": null, "strongest_line_efficiency_1e-9_per_cm_per_sr": null, "total_efficiency_1e-9_per_cm_per_sr": null, "lines": [{"frequency_cm-1": 49, "symmetry": "Ag", "kinetic_energy_and_motion": "S 54%, Na 42%"}, {"frequency_cm-1": 75, "symmetry": "B1g", "kinetic_energy_and_motion": "Na 74%, S 17%"}, {"frequency_cm-1": 80, "symmetry": "B2g", "kinetic_energy_and_motion": "S 39%, Fe 33%, Na 28%"}, {"frequency_cm-1": 81, "symmetry": "B3g", "kinetic_energy_and_motion": "Na 52%, S 35%"}, {"frequency_cm-1": 89, "symmetry": "Ag", "kinetic_energy_and_motion": "S 39%, Fe 34%, Na 27%"}, {"frequency_cm-1": 96, "symmetry": "B2g", "kinetic_energy_and_motion": "S 66%, Na 30%"}, {"frequency_cm-1": 102, "symmetry": "B3g", "kinetic_energy_and_motion": "Na 84%"}, {"frequency_cm-1": 103, "symmetry": "Ag", "kinetic_energy_and_motion": "S 50%, Fe 38%"}, {"frequency_cm-1": 105, "symmetry": "B1g", "kinetic_energy_and_motion": "S 47%, Na 41%"}, {"frequency_cm-1": 109, "symmetry": "B2g", "kinetic_energy_and_motion": "S 48%, Fe 41%"}, {"frequency_cm-1": 114, "symmetry": "B3g", "kinetic_energy_and_motion": "Na 55%, S 30%, Fe 15%"}, {"frequency_cm-1": 119, "symmetry": "Ag", "kinetic_energy_and_motion": "Na 76%"}, {"frequency_cm-1": 125, "symmetry": "B1g", "kinetic_energy_and_motion": "Na 55%, Fe 24%, S 22%"}, {"frequency_cm-1": 130, "symmetry": "B2g", "kinetic_energy_and_motion": "Na 75%, S 19%"}, {"frequency_cm-1": 131, "symmetry": "B3g", "kinetic_energy_and_motion": "Fe 34%, Na 33%, S 33%"}, {"frequency_cm-1": 131, "symmetry": "Ag", "kinetic_energy_and_motion": "Na 90%"}, {"frequency_cm-1": 131, "symmetry": "B1g", "kinetic_energy_and_motion": "Na 39%, Fe 32%, S 29%"}, {"frequency_cm-1": 138, "symmetry": "B3g", "kinetic_energy_and_motion": "Fe 51%, S 33%, Na 16%"}, {"frequency_cm-1": 140, "symmetry": "B3g", "kinetic_energy_and_motion": "Fe 38%, Na 34%, S 28%"}, {"frequency_cm-1": 141, "symmetry": "B1g", "kinetic_energy_and_motion": "S 48%, Fe 32%, Na 20%"}, {"frequency_cm-1": 145, "symmetry": "B1g", "kinetic_energy_and_motion": "Fe 46%, S 38%, Na 16%"}, {"frequency_cm-1": 145, "symmetry": "B2g", "kinetic_energy_and_motion": "Na 62%, S 32%"}, {"frequency_cm-1": 145, "symmetry": "Ag", "kinetic_energy_and_motion": "Na 58%, S 35%"}, {"frequency_cm-1": 152, "symmetry": "B1g", "kinetic_energy_and_motion": "Na 72%"}, {"frequency_cm-1": 158, "symmetry": "B2g", "kinetic_energy_and_motion": "Na 50%, S 40%"}, {"frequency_cm-1": 162, "symmetry": "B3g", "kinetic_energy_and_motion": "S 51%, Na 41%"}, {"frequency_cm-1": 166, "symmetry": "Ag", "kinetic_energy_and_motion": "Na 73%, S 21%"}, {"frequency_cm-1": 171, "symmetry": "B2g", "kinetic_energy_and_motion": "Na 65%, S 24%"}, {"frequency_cm-1": 175, "symmetry": "Ag", "kinetic_energy_and_motion": "Na 51%, S 38%"}, {"frequency_cm-1": 177, "symmetry": "B1g", "kinetic_energy_and_motion": "Na 74%"}, {"frequency_cm-1": 178, "symmetry": "B3g", "kinetic_energy_and_motion": "Na 80%"}, {"frequency_cm-1": 187, "symmetry": "Ag", "kinetic_energy_and_motion": "S 79%, Na 18%"}, {"frequency_cm-1": 189, "symmetry": "B2g", "kinetic_energy_and_motion": "Na 45%, S 35%, Fe 19%"}, {"frequency_cm-1": 196, "symmetry": "B2g", "kinetic_energy_and_motion": "S 40%, Fe 30%, Na 30%"}, {"frequency_cm-1": 201, "symmetry": "Ag", "kinetic_energy_and_motion": "S 44%, Fe 42%"}, {"frequency_cm-1": 216, "symmetry": "Ag", "kinetic_energy_and_motion": "S 40%, Na 37%, Fe 23%"}, {"frequency_cm-1": 226, "symmetry": "B2g", "kinetic_energy_and_motion": "S 46%, Na 45%"}, {"frequency_cm-1": 229, "symmetry": "B2g", "kinetic_energy_and_motion": "Na 55%, S 31%"}, {"frequency_cm-1": 271, "symmetry": "B1g", "kinetic_energy_and_motion": "S 64%, Fe 35%; stretches Fe–S"}, {"frequency_cm-1": 272, "symmetry": "B3g", "kinetic_energy_and_motion": "S 63%, Fe 36%; stretches Fe–S"}, {"frequency_cm-1": 289, "symmetry": "B3g", "kinetic_energy_and_motion": "S 65%, Fe 35%; stretches Fe–S"}, {"frequency_cm-1": 293, "symmetry": "B1g", "kinetic_energy_and_motion": "S 61%, Fe 37%; stretches Fe–S"}, {"frequency_cm-1": 297, "symmetry": "Ag", "kinetic_energy_and_motion": "S 60%, Fe 39%; stretches Fe–S"}, {"frequency_cm-1": 297, "symmetry": "B2g", "kinetic_energy_and_motion": "S 60%, Fe 38%; stretches Fe–S"}, {"frequency_cm-1": 300, "symmetry": "B3g", "kinetic_energy_and_motion": "S 75%, Fe 21%; stretches Fe–S"}, {"frequency_cm-1": 302, "symmetry": "B1g", "kinetic_energy_and_motion": "S 83%; stretches Fe–S"}, {"frequency_cm-1": 338, "symmetry": "B2g", "kinetic_energy_and_motion": "S 96%; stretches Fe–S"}, {"frequency_cm-1": 338, "symmetry": "Ag", "kinetic_energy_and_motion": "S 99%; stretches Fe–S"}, {"frequency_cm-1": 350, "symmetry": "B3g", "kinetic_energy_and_motion": "S 65%, Fe 34%; stretches Fe–S"}, {"frequency_cm-1": 354, "symmetry": "Ag", "kinetic_energy_and_motion": "S 63%, Fe 36%; stretches Fe–S"}, {"frequency_cm-1": 355, "symmetry": "B2g", "kinetic_energy_and_motion": "S 65%, Fe 34%; stretches Fe–S"}, {"frequency_cm-1": 362, "symmetry": "B1g", "kinetic_energy_and_motion": "S 63%, Fe 36%; stretches Fe–S"}, {"frequency_cm-1": 377, "symmetry": "B2g", "kinetic_energy_and_motion": "S 60%, Fe 40%; stretches Fe–S"}, {"frequency_cm-1": 378, "symmetry": "Ag", "kinetic_energy_and_motion": "S 59%, Fe 41%; stretches Fe–S"}], "optical_modes_by_where_symmetry_allows_them": {"Raman": "15Ag + 12B1g + 15B2g + 12B3g", "infrared": "14B1u + 11B2u + 14B3u", "neither Raman nor infrared": "12Au"}}, "structure": {"cell": {"a": 6.623, "b": 10.546, "c": 10.68}, "sites": [["Na", "4c", 0.0793, 0.25, 0.2343], ["Na", "8d", 0.0334, 0.086, 0.853], ["Fe", "8d", 0.0442, 0.1202, 0.5306], ["S", "4c", 0.2985, 0.25, 0.463], ["S", "4c", 0.3677, 0.25, 0.8398], ["S", "8d", 0.1671, 0.555, 0.6306]], "relaxed_in": "r²SCAN", "starting_structure": "a measured one from the Crystallography Open Database"}, "ground_state": {"method": "r²SCAN", "program": "dft", "energy_above_hull_meV_per_atom": 8, "magnetic_order": "antiferromagnetic"}, "notes_on_the_results": {"notes": ["Those differ slightly, which adds to the error of any difference between the runs, and can by itself fail a check.", "The run for the Raman lines' strengths gave no result.", "A separate calculation of its harmonic spectrum, by frozen waves, found no imaginary mode at its own wavevectors.", "The remaining notes are on the crystal's structure and ground state.", "The crystal lies 8 meV per atom above another structure of this formula, one from our own calculations in space group C2/c.", "Without a U, the gap in r²SCAN of a compound with moments on an open d shell can be several times too narrow."]}, "run_times": {"this_property": ["r²SCAN finite-difference Γ-point phonons with their ground state (36 atoms, 45 k-points, spin-polarised): 25 min on 16 vCPUs (AMD EPYC).", "r²SCAN finite-difference Γ-point phonons with their ground state (36 atoms, 128 k-points, spin-polarised): 3.4 h on 16 vCPUs (AMD EPYC).", "PBEsol single point (36 atoms, 16 k-points, spin-polarised): 8 s on 16 vCPUs (AMD EPYC).", "PBEsol DFPT Raman tensors and χ⁽²⁾ with their ground state, stopped by an error (36 atoms, 36 k-points, spin-polarised): 19 min on 16 vCPUs (AMD EPYC).", "Together these used 65 vCPU-hours."]}}